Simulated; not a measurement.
{"formula": "PdBr2", "space_group": "C2/c", "property": "Seebeck coefficient against doping and temperature", "of": {"carriers": "holes"}, "method": {"name": "Boltzmann equation at a constant relaxation time, on HSE06's bands with spin–orbit coupling, as our own script fitted them to its levels and r²SCAN's", "program": "The DFT code and BoltzTraP2 26.3.1", "known_error": "In our tests on 16 doped crystals with gaps under 1 eV in r²SCAN, it missed 66 measured coefficients by 20 μV/K in the median, and nine in ten by under 70."}, "notes": ["BoltzTraP2 interpolated the bands from 515 k-points that symmetry leaves distinct, and misses further points near the edges by about 1 meV.", "Each mass is that of one parabolic band with as many holes and the same conductivity or Seebeck coefficient.", "The values without an axis are for grains of all orientations side by side. In so low a symmetry the axes are the conductivity's principal ones, which are found anew at each doping and temperature.", "While one sign of carrier conducts, the coefficient depends on how the relaxation time changes with energy, and not on its length. The second set of values has scattering in proportion to the density of states, which in doped crystals missed measurements by more, nearly always falling short, and sometimes had the wrong sign.", "Doping only moves the Fermi level in the static crystal's bands, which is crude at 10²¹ per cm³. Phonon drag and polarons are left out, and whether the crystal can be so doped or so heated isn't calculated.", "The remaining notes are on the crystal's structure and ground state.", "A real form can lie above another if it is made at high pressure or temperature. DFT can also misrank two forms, as r²SCAN puts rutile above anatase, and hcp Co above bcc."], "caution": "Some of these results are doubtful; see the notes after them.", "values": {"net_doping_per_cm3": [1e+18, 1e+19, 1e+20, 1e+21], "seebeck_coefficient_microvolt_per_K": {"300 K": [561, 364, 175, 55], "600 K": [658, 460, 267, 117], "900 K": [732, 534, 339, 167]}, "seebeck_coefficient_with_scattering_by_density_of_states_microvolt_per_K": {"300 K": [512, 316, 133, -10], "600 K": [593, 395, 200, 25], "900 K": [652, 454, 257, 72]}, "seebeck_coefficient_by_axis_microvolt_per_K": {"best conducting": {"300 K": [557, 360, 171, 53], "600 K": [653, 455, 262, 111], "900 K": [724, 526, 331, 157]}, "second": {"300 K": [560, 362, 171, 81], "600 K": [637, 439, 250, 157], "900 K": [776, 578, 382, 206]}, "third": {"300 K": [576, 379, 192, 23], "600 K": [695, 497, 297, 73], "900 K": [697, 499, 303, 125]}}, "conductivity_over_relaxation_time_1e18_per_ohm_m_s": {"300 K": [0.018, 0.18, 1.8, 13], "600 K": [0.015, 0.15, 1.4, 10], "900 K": [0.01, 0.1, 1.0, 8.0]}, "conductivity_over_relaxation_time_by_axis_1e18_per_ohm_m_s": {"best conducting": {"300 K": [0.03, 0.3, 2.9, 20], "600 K": [0.024, 0.24, 2.3, 16], "900 K": [0.016, 0.16, 1.6, 12]}, "second": {"300 K": [0.014, 0.14, 1.4, 10], "600 K": [0.011, 0.11, 1.0, 9.1], "900 K": [0.0083, 0.083, 0.82, 7.5]}, "third": {"300 K": [0.0095, 0.096, 0.98, 7.6], "600 K": [0.0096, 0.096, 0.96, 5.9], "900 K": [0.0064, 0.064, 0.61, 4.2]}}, "undoped_seebeck_coefficient_microvolt_per_K": {"900 K": -590}, "undoped_seebeck_coefficient_with_scattering_by_density_of_states_microvolt_per_K": {"900 K": -653}, "undoped_seebeck_coefficient_by_axis_microvolt_per_K": {"best conducting": {"900 K": -907}, "second": {"900 K": -762}, "third": {"900 K": 560}}, "undoped_conductivity_over_relaxation_time_1e18_per_ohm_m_s": {"900 K": 0.0001}, "undoped_conductivity_over_relaxation_time_by_axis_1e18_per_ohm_m_s": {"best conducting": {"900 K": 0.00016}, "second": {"900 K": 9.5e-05}, "third": {"900 K": 5.8e-05}}, "undoped_carriers_of_each_sign_per_cm3": {"900 K": 2500000000000000.0}, "fermi_level_below_the_valence_band_top_eV": {"300 K": [-0.1, -0.04, 0.03, 0.18], "600 K": [-0.27, -0.15, -0.02, 0.14], "900 K": [-0.48, -0.3, -0.12, 0.09]}, "conductivity_mass_in_electron_masses": {"300 K": [1.6, 1.6, 1.6, 2.2], "600 K": [1.9, 1.9, 2.0, 2.7], "900 K": [2.7, 2.7, 2.8, 3.5]}, "seebeck_mass_in_electron_masses": {"300 K": [1.7, 1.7, 1.7, 1.9], "600 K": [1.8, 1.8, 1.8, 2.2], "900 K": [2.1, 2.1, 2.2, 2.4]}, "highest_power_factor_over_relaxation_time_1e10_W_per_m_K2_s": {"300 K": 5.5, "600 K": 14, "900 K": 22}, "doping_at_that_power_factor_per_cm3": {"300 K": 1e+20, "600 K": 9e+20, "900 K": 1e+21}, "seebeck_coefficient_at_that_power_factor_microvolt_per_K": {"300 K": 150, "600 K": 121, "900 K": 167}, "gap_of_these_bands_eV": 1.84}, "structure": {"cell": {"a": 12.845, "b": 3.918, "c": 6.519, "beta": 101.43}, "sites": [["Pd", "4a", 0, 0, 0], ["Br", "8f", 0.1327, 0.188, 0.3019]], "relaxed_in": "r²SCAN+rVV10", "starting_structure": "a measured one from the Crystallography Open Database"}, "ground_state": {"method": "r²SCAN+rVV10", "program": "dft", "energy_above_hull_meV_per_atom": 21, "magnetic_order": "none"}, "notes_on_the_results": {"notes": ["The bands are r²SCAN's, corrected by a fit to HSE06's own levels at 60 k-points. Near the edges the fit misses a point that is left out of it by about 6 meV, on average.", "The bands have a gap of 1.84 eV, against a gap of 0.77 eV in r²SCAN with spin–orbit coupling.", "Within 0.3 eV of their top, the valence bands have maxima at Γ (one valley), at a point near k = (0.5, 0, −0.02) (2 valleys, 0.24 eV lower) and at the zone-boundary point k = (0.5, 0.5, 0) (one valley, 0.26 eV lower). Here k is in the reciprocal axes of the conventional cell. Valleys with a barrier of under 15 meV between them count as one.", "The undoped values hang on the gap, and the coefficient above all on the assumption that electrons and holes have the same relaxation time. At 900 K they hold only for a perfect crystal, since a real one's defects can outnumber so few carriers. At 900 K the coefficient can be tens of μV/K off, since the sums count no state over 18 kT from the Fermi level. At 300 and 600 K the gap is too wide for the sums to give them.", "The highest power factor is sought among the dopings of 10¹⁷ to 10²¹ per cm³ that give the coefficient the carriers' own sign, and leave the Fermi level within 0.5 eV of the gap. At 900 K it is still rising at one of those limits.", "The remaining notes are on the crystal's structure and ground state.", "The crystal lies 21 meV per atom above another structure of this formula, one built by analogy with a form of PdI₂, in space group P2_1/c.", "In our tests on compounds of Rh, Ir, Pd, Pt or Au with oxygen or a halogen, so narrow a gap in r²SCAN+rVV10 was typically 45 to 65% narrower than HSE06's, which may itself be too wide."]}, "run_times": {"this_property": ["r²SCAN single point, 2 runs (6 atoms): 5 s (72 k-points) and 10 s (240 k-points) on 4 vCPUs (AMD EPYC).", "r²SCAN single point with band energies (6 atoms, 128 k-points, bands at 226 k-points): 7 s on 16 vCPUs (AMD EPYC).", "r²SCAN single point with band energies, 2 runs (6 atoms, 128 k-points): 9 s (bands at 40 k-points) and 9 s (bands at 15 k-points) on 4 vCPUs (AMD EPYC).", "r²SCAN+SOC single point with band energies, 8 runs (6 atoms, 128 k-points): from 8 s (bands at 10 k-points) to 20 s (bands at 182 k-points) on 16 vCPUs (AMD EPYC), summing to 1.8 min.", "Gaussian-process model of a hybrid's correction to the bands, 3 runs: 3 to 4 s each on 4 vCPUs (Intel Xeon), summing to 10 s.", "HSE06+SOC single point with band energies, 2 runs (6 atoms, 36 k-points, light settings): 58 s (bands at 20 k-points) and 70 s (bands at 27 k-points) on 16 vCPUs (AMD EPYC).", "BoltzTraP2, band interpolation and Boltzmann transport (6 atoms, 8 bands, 515 irreducible k-points): 29 s on 4 vCPUs (Intel Xeon).", "BoltzTraP2, band interpolation and search for valleys (6 atoms, 8 bands, 515 irreducible k-points): 31 s on 4 vCPUs (AMD EPYC).", "Together these used 71 vCPU-minutes."]}}